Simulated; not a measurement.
{"formula": "BaAu2Se2", "space_group": "I4_1/amd", "property": "orbital make-up of the electronic states", "method": {"name": "r²SCAN+rVV10, with Löwdin's projections of the states", "program": "our DFT code", "known_error": "In our tests on 61 crystals, our DFT code and VASP agreed within 0.05 eV on a centre and 1 point on a share nine times in ten, but another choice of orbitals often changes a share by 10 to 60% of itself, and typically moves a centre by 0.1 eV, or by 0.3 for an early metal's d and 0.7 for a metal's p."}, "notes": ["Our DFT code projects the states on free atoms' orbitals, made orthogonal by Löwdin's method, and our own script averages over energy, so counts and shares are approximate.", "A shell's centre is the mean energy of the middle 80% of its filled states, over all its element's atoms, and its marks are the means around their 10% and 90% points. Its count includes its share of the bonds, so a formally empty shell has one too.", "Energies are from the valence-band top, and states are counted down to −12 eV, or −17 for Ba 5p and Se 4p. A shell may have gaps between its marks, so its centre is a mean and needn't be a level. Weight in a distant band can pull a mark far out, and the centre too.", "The shares of the highest filled and the lowest empty state are means over any states that are degenerate with them. Those within 0.3 eV can differ, since a flatter band nearby can outweigh that state.", "The rest of the states lies in shells that aren't named, such as most elements' outer s, or in no orbital, as between the atoms. Most metals' empty p shells aren't projected on, so their neighbours' counts and shares take in part of that weight.", "The empty d shell of Ba is projected on for the shares, and not for the counts.", "The d shell of Ba is wide enough to take in part of the neighbours' states, so its weight in the filled states can be too high.", "These states are calculated without spin–orbit coupling, which would split Au 5d, Ba 5p and Se 4p.", "The remaining notes are on the crystal's structure and ground state.", "The gap in r²SCAN+rVV10 is typically 20 to 30% too narrow, by our tests."], "values": {"filled_shells": {"Ba 5p": {"electrons_per_atom": 6.0, "centre_eV": -12.7, "lower_mark_eV": -13.6, "upper_mark_eV": -12.0}, "Au 5d": {"electrons_per_atom": 9.6, "centre_eV": -2.87, "lower_mark_eV": -4.5, "upper_mark_eV": -1.4}, "Se 4p": {"electrons_per_atom": 5.0, "centre_eV": -2.54, "lower_mark_eV": -5.2, "upper_mark_eV": -0.7}}, "shares_within_0.3_eV_of_the_valence_band_top_percent": {"Se 4p": 62, "Au 5d": 27, "Ba 5d": 5, "the rest": 6}, "shares_within_0.3_eV_of_the_conduction_band_bottom_percent": {"Ba 5d": 71, "Se 4p": 5, "Au 5d": 2, "the rest": 21}, "shares_of_the_highest_filled_state_percent": {"Se 4p": 73, "Au 5d": 24, "the rest": 3}, "shares_of_the_lowest_empty_state_percent": {"Ba 5d": 73, "Se 4p": 4, "Au 5d": 3, "the rest": 20}}, "structure": {"origin_choice": 2, "cell": {"a": 6.562, "c": 13.436}, "sites": [["Ba", "4a", 0, 0.75, 0.125], ["Au", "8d", 0, 0, 0.5], ["Se", "8e", 0, 0.25, 0.1169]], "relaxed_in": "r²SCAN+rVV10", "starting_structure": "a calculated one, made by putting other elements into a structure from the Materials Project or the Crystallography Open Database and relaxing it with the learned potential PET-OMat"}, "ground_state": {"method": "r²SCAN+rVV10", "program": "our DFT code", "energy_above_hull_meV_per_atom": 22, "magnetic_order": "none"}, "notes_on_the_results": {"notes": ["The highest energy at which Ba 5p holds most of the states is −11.86 eV, with no empty range between that and the next filled states."]}, "run_times": {"this_property": ["Our DFT code, r²SCAN+rVV10 single point with density of states, 2 runs (10 atoms, 5×5×5 k-mesh, 10×10×10 k-mesh for the density of states): 23 to 24 s each on 16 vCPUs (AMD EPYC).", "Of these, the runs added for the analysis of the shells (methods run: r²SCAN+rVV10) used 6.4 vCPU-minutes.", "Of these, the runs added for the analysis of the band edges (methods run: r²SCAN+rVV10) used 6.1 vCPU-minutes.", "A calculation may also rest on runs that weren't added for it."]}}